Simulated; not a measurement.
{"formula": "BiB2O4F", "space_group": "P3_2", "property": "spontaneous polarisation and its reversal", "method": {"name": "r²SCAN, by the Berry phase along a path from a relaxed non-polar structure, at 0 K", "program": "The DFT code, with our own scripts for that structure, the path, the branch and the barrier", "known_error": "The error of these figures isn't known, since our tests against measurement counted no such run."}, "notes": ["Of two far references that were found, DFT was given only the one that a learned potential, PET-OMat, chose after relaxing each itself. No value here is the potential's.", "The search can miss a real ferroelectric, as in our tests it did NaNO₂, which reverses by turning its groups.", "Where a cation has a lone pair, as Pb, Bi and Sn can, r²SCAN can greatly overstate the polar distortion, as it did in PbTiO₃ and Sn₂P₂S₆.", "The values leave out spin–orbit coupling.", "The remaining notes are on the crystal's structure and ground state.", "With spin–orbit coupling a gap in r²SCAN is usually too narrow, so it needn't be nearer the real one than the gap without."], "caution": "Some of these results are doubtful; see the notes after them.", "values": {"spontaneous_polarisation_μC_per_cm2": null, "switching_barrier_upper_bound_meV_per_atom": null, "polar_well_depth_upper_bound_meV_per_atom": null, "ideal_switching_field_upper_bound_MV_per_cm": null}, "structure": {"cell": {"a": 6.722, "c": 6.47}, "sites": [["Bi", "3a", 0.0393, 0.4331, 0], ["B", "3a", 0.017, 0.3965, 0.4506], ["B", "3a", 0.0237, 0.9035, 0.0018], ["O", "3a", 0.0375, 0.0946, 0.886], ["O", "3a", 0.149, 0.5914, 0.3149], ["O", "3a", 0.1529, 0.3528, 0.6007], ["O", "3a", 0.3108, 0.1089, 0.6404], ["F", "3a", 0.5763, 0.1445, 0.9025]], "relaxed_in": "r²SCAN", "starting_structure": "a measured one from the Crystallography Open Database"}, "ground_state": {"method": "r²SCAN", "program": "dft", "energy_above_hull_meV_per_atom": 0, "magnetic_order": "none"}, "notes_on_the_results": {"notes": ["This run failed a check, so its figures are only in these notes, as calculated, and aren't given as values. The route that was found is so long and so high that it says little of the crystal's own polarisation.", "The polarisation came out as 20.7 μC/cm², along −c. The polarisation is the change from the reference, a non-polar structure halfway to the reversed crystal, on the one branch that the Berry phase follows over 11 points of a path from there to the crystal, which are interpolated and not relaxed. It is the charge that this route carries, and one that moves other atoms, or turns whole molecules, can give another size or the opposite sign.", "Relaxed with its symmetry held, the reference has space group P3_212, and came out 581 meV per atom above the crystal.", "With its own axes and origin, it has a = 7.265 Å and c = 7.852 Å, with Bi at 3a (0.1462, 0.8538, 2/3), B at 6c (0.1224, 0.4513, 0.9004), O at 3a (0.5014, 0.4986, 2/3), O at 3b (0.1405, 0.8595, 1/6), O at 3b (0.3092, 0.6908, 1/6), O at 3b (0.91, 0.09, 1/6) and F at 3b (0.507, 0.493, 1/6).", "From the reference to the crystal, the crystal's sites move along the polarisation by Bi +0.45, B1 +0.33, B2 −0.21, O1 +0.11, O2 −0.51, O3 −0.20, O4 +0.62 and F 0.00 Å, measured from the mean of the F atoms. The largest shift in any direction is 1.59 Å, of F.", "Barrier to reversal: at most 816 meV per atom, at 50% of the way from the crystal to the reference. The points between the two are interpolated and not relaxed, so the hump may be far smaller or absent on a better path, and another route could be easier. Without the hump, the barrier would be the reference's own height.", "No switching field is given, since that needs a clear barrier, and a polarisation that is sizeable and grows steadily all along the path.", "The path has a gap at every point that was calculated, and the reference's is 2.76 eV.", "The search found only far references, which take a large shear, or a shift of over 1.2 Å for some atom or 0.56 Å as a root mean square. A real crystal may well not switch by so long a route.", "A path with a barrier of over 300 meV per atom doesn't show that a field could reverse the crystal.", "The remaining notes are on the crystal's structure and ground state.", "Without spin–orbit coupling, a wide gap in r²SCAN of an oxide of Bi is typically within about 10% of the measured edge of absorption."]}, "run_times": {"this_property": ["The learned potential PET-OMat, screening of polarisation-switching paths (24 atoms, 2 paths): 23 s on 4 vCPUs (AMD EPYC).", "r²SCAN relaxation, 3 runs (24 atoms): from 10 s (48 k-points, 2 steps) to 32 s (4×4×4 k-mesh, 13 steps) on 16 vCPUs (AMD EPYC), summing to 52 s.", "r²SCAN single point with band energies (24 atoms, 48 k-points, bands at 35 k-points): 14 s on 16 vCPUs (AMD EPYC).", "r²SCAN single point with band energies (24 atoms, 48 k-points, bands at 17 k-points): 26 s on 4 vCPUs (AMD EPYC).", "r²SCAN single point with Berry-phase polarisation, 11 runs (24 atoms, 4×4×4 k-mesh): 38 to 61 s each on 4 vCPUs (AMD EPYC), summing to 8.9 min.", "Together these used 56 vCPU-minutes."]}}